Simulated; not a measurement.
{"formula": "NaCoF3", "space_group": "Cmcm", "property": "shifts of the vibrations at Γ with pressure", "method": {"name": "harmonic modes at Γ, from force constants by displacements in r²SCAN+U, in cells with 2% less and more volume, with the shape and atoms relaxed, in the same magnetic order", "program": "The DFT code, with our own scripts for the modes and their slopes", "known_error": "We haven't tested a magnet's slopes against measurement, but in 14 insulators without moments, half of 62 measured slopes, all under 10 cm⁻¹ per GPa, were met within 0.4."}, "notes": ["A Grüneisen parameter is −d ln ν/d ln V, and a slope is that times the frequency over the bulk modulus, both at zero pressure and 0 K.", "In our tests, two codes' Grüneisen parameters differed by up to 0.15 for lines above 170 cm⁻¹, and mostly by up to 0.4 for those from 90 to 150, and none under 90 was compared. For a line near 90 cm⁻¹ that pressure softens fast, they were −5.9 and −4.4.", "Polar modes are taken at their transverse frequencies.", "The remaining notes are on the crystal's structure and ground state.", "A real form can lie above another if it is made at high pressure or temperature. DFT can also misrank two forms, as r²SCAN puts rutile above anatase, and hcp Co above bcc.", "In our tests on five chlorides and bromides, the gap in r²SCAN with a U was up to 1.5 eV too narrow. We have tested no fluoride, whose gap may be several eV too narrow.", "r²SCAN+U can choose the wrong magnetic order, or give one to a crystal that really has none."], "values": {"highest_mode_slope_cm-1_per_GPa": 7.7, "highest_mode_gruneisen_parameter": 1.14, "least_gruneisen_parameter_of_modes_from_50_cm-1": 0.18, "modes": [{"frequency_cm-1": 89, "symmetry": "Au", "allowed_in": "neither Raman nor infrared", "gruneisen_parameter": 1.2, "slope_cm-1_per_GPa": 1.5, "kinetic_energy_and_motion": "Co 65%, F 35%"}, {"frequency_cm-1": 101, "symmetry": "B1u", "allowed_in": "infrared", "gruneisen_parameter": 0.7, "slope_cm-1_per_GPa": 1.0, "kinetic_energy_and_motion": "F 46%, Co 36%, Na 19%"}, {"frequency_cm-1": 125, "symmetry": "B1g", "allowed_in": "Raman", "gruneisen_parameter": 1.9, "slope_cm-1_per_GPa": 3.3, "kinetic_energy_and_motion": "Na 67%, F 33%"}, {"frequency_cm-1": 138, "symmetry": "B3g", "allowed_in": "Raman", "gruneisen_parameter": 1.8, "slope_cm-1_per_GPa": 3.5, "kinetic_energy_and_motion": "F 56%, Na 44%"}, {"frequency_cm-1": 146, "symmetry": "B1u", "allowed_in": "infrared", "gruneisen_parameter": 4.0, "slope_cm-1_per_GPa": 8.3, "kinetic_energy_and_motion": "Na 64%, Co 21%"}, {"frequency_cm-1": 156, "symmetry": "B3u", "allowed_in": "infrared", "gruneisen_parameter": 2.5, "slope_cm-1_per_GPa": 5.6, "kinetic_energy_and_motion": "Na 64%, Co 22%"}, {"frequency_cm-1": 170, "symmetry": "Ag", "allowed_in": "Raman", "gruneisen_parameter": 2.21, "slope_cm-1_per_GPa": 5.4, "kinetic_energy_and_motion": "F 57%, Na 43%"}, {"frequency_cm-1": 189, "symmetry": "B2u", "allowed_in": "infrared", "gruneisen_parameter": 1.12, "slope_cm-1_per_GPa": 3.0, "kinetic_energy_and_motion": "F 50%, Co 48%"}, {"frequency_cm-1": 206, "symmetry": "B3g", "allowed_in": "Raman", "gruneisen_parameter": 2.22, "slope_cm-1_per_GPa": 6.5, "kinetic_energy_and_motion": "Na 50%, F 50%"}, {"frequency_cm-1": 215, "symmetry": "B1u", "allowed_in": "infrared", "gruneisen_parameter": 0.18, "slope_cm-1_per_GPa": 0.6, "kinetic_energy_and_motion": "F 56%, Co 44%"}, {"frequency_cm-1": 216, "symmetry": "B2u", "allowed_in": "infrared", "gruneisen_parameter": 1.62, "slope_cm-1_per_GPa": 5.0, "kinetic_energy_and_motion": "Na 53%, F 41%"}, {"frequency_cm-1": 224, "symmetry": "Ag", "allowed_in": "Raman", "gruneisen_parameter": 1.36, "slope_cm-1_per_GPa": 4.4, "kinetic_energy_and_motion": "Na 52%, F 48%"}, {"frequency_cm-1": 225, "symmetry": "B1g", "allowed_in": "Raman", "gruneisen_parameter": 1.42, "slope_cm-1_per_GPa": 4.6, "kinetic_energy_and_motion": "F 74%, Na 26%"}, {"frequency_cm-1": 246, "symmetry": "B2g", "allowed_in": "Raman", "gruneisen_parameter": 2.07, "slope_cm-1_per_GPa": 7.2, "kinetic_energy_and_motion": "F 100%; stretches Co–F"}, {"frequency_cm-1": 246, "symmetry": "B3u", "allowed_in": "infrared", "gruneisen_parameter": 1.16, "slope_cm-1_per_GPa": 4.1, "kinetic_energy_and_motion": "F 78%, Na 19%"}, {"frequency_cm-1": 255, "symmetry": "B1g", "allowed_in": "Raman", "gruneisen_parameter": 2.22, "slope_cm-1_per_GPa": 8.1, "kinetic_energy_and_motion": "F 93%; stretches Co–F"}, {"frequency_cm-1": 269, "symmetry": "B2u", "allowed_in": "infrared", "gruneisen_parameter": 1.48, "slope_cm-1_per_GPa": 5.7, "kinetic_energy_and_motion": "F 72%, Na 25%"}, {"frequency_cm-1": 288, "symmetry": "Ag", "allowed_in": "Raman", "gruneisen_parameter": 1.44, "slope_cm-1_per_GPa": 5.9, "kinetic_energy_and_motion": "F 95%"}, {"frequency_cm-1": 334, "symmetry": "B2u", "allowed_in": "infrared", "gruneisen_parameter": 0.87, "slope_cm-1_per_GPa": 4.1, "kinetic_energy_and_motion": "Co 61%, F 36%; stretches Co–F"}, {"frequency_cm-1": 335, "symmetry": "B1u", "allowed_in": "infrared", "gruneisen_parameter": 1.23, "slope_cm-1_per_GPa": 5.9, "kinetic_energy_and_motion": "F 59%, Co 41%; stretches Co–F"}, {"frequency_cm-1": 338, "symmetry": "Au", "allowed_in": "neither Raman nor infrared", "gruneisen_parameter": 1.24, "slope_cm-1_per_GPa": 6.0, "kinetic_energy_and_motion": "F 65%, Co 35%; stretches Co–F"}, {"frequency_cm-1": 342, "symmetry": "B3u", "allowed_in": "infrared", "gruneisen_parameter": 1.27, "slope_cm-1_per_GPa": 6.2, "kinetic_energy_and_motion": "F 67%, Co 32%; stretches Co–F"}, {"frequency_cm-1": 344, "symmetry": "B3g", "allowed_in": "Raman", "gruneisen_parameter": 1.02, "slope_cm-1_per_GPa": 5.0, "kinetic_energy_and_motion": "F 97%; stretches Co–F"}, {"frequency_cm-1": 388, "symmetry": "Ag", "allowed_in": "Raman", "gruneisen_parameter": 0.96, "slope_cm-1_per_GPa": 5.3, "kinetic_energy_and_motion": "F 100%; stretches Co–F"}, {"frequency_cm-1": 392, "symmetry": "B2u", "allowed_in": "infrared", "gruneisen_parameter": 1.06, "slope_cm-1_per_GPa": 5.9, "kinetic_energy_and_motion": "F 61%, Co 39%; stretches Co–F"}, {"frequency_cm-1": 434, "symmetry": "B1u", "allowed_in": "infrared", "gruneisen_parameter": 1.71, "slope_cm-1_per_GPa": 10.5, "kinetic_energy_and_motion": "F 84%, Co 16%; stretches Co–F"}, {"frequency_cm-1": 472, "symmetry": "B3g", "allowed_in": "Raman", "gruneisen_parameter": 1.14, "slope_cm-1_per_GPa": 7.7, "kinetic_energy_and_motion": "F 97%; stretches Co–F"}], "bulk_modulus_GPa": 70, "percent_change_of_axes_for_1_percent_of_volume": {"a": 0.28, "b": 0.5, "c": 0.23}}, "structure": {"cell": {"a": 3.064, "b": 9.943, "c": 7.483}, "sites": [["Na", "4c", 0, 0.2528, 0.25], ["Co", "4a", 0, 0, 0], ["F", "4c", 0, 0.9219, 0.25], ["F", "8f", 0, 0.3696, 0.5613]], "relaxed_in": "r²SCAN+U (U = 2.3 eV on Co)", "starting_structure": "a calculated one from the Materials Project"}, "ground_state": {"method": "r²SCAN+U", "program": "dft", "energy_above_hull_meV_per_atom": 15, "magnetic_order": "antiferromagnetic"}, "notes_on_the_results": {"notes": ["A separate calculation of its harmonic spectrum, by frozen waves, found no imaginary mode at its own wavevectors.", "The remaining notes are on the crystal's structure and ground state.", "The crystal lies 15 meV per atom above another structure of this formula, a measured one (COD 1546379) in space group Pnma."]}, "run_times": {"this_property": ["r²SCAN+U relaxation in a fixed cell, 6 runs (10 atoms, 400 k-points, spin-polarised): from 13 s (3 steps) to 1.9 min (4 steps) on 16 vCPUs, summing to 4.7 min.", "r²SCAN+U finite-difference Γ-point phonons with their ground state, 3 runs (10 atoms, 96 k-points, spin-polarised): 3.2 to 3.5 min each on 16 vCPUs (Intel Xeon), summing to 10 min.", "Together these used 3.9 vCPU-hours."]}}